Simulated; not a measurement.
{"formula": "V4AsPN2", "space_group": "P-6m2", "property": "altermagnetism and spin splitting", "method": {"name": "r²SCAN", "program": "dft", "known_error": "Its classing of a given order agreed with a second analysis for all 137 antiferromagnets in our tests, so it is as sure as the calculated order and structure."}, "notes": ["In the calculated order, spins are opposed in all of the V1–V2 pairs at 2.71 Å and in none of the V1–V1 pairs at 3.10 Å. An element's sites are numbered as they come in the structure. The real crystal's pattern can be another.", "The remaining notes are on the crystal's structure and ground state.", "r²SCAN can give a metal moments that are too large, or that the real one lacks, and can choose the wrong order."], "structure": {"cell": {"a": 3.1, "c": 11.085}, "sites": [["V", "2g", 0, 0, 0.353], ["V", "2h", "1/3", "2/3", 0.1699], ["As", "1a", 0, 0, 0], ["P", "1d", "1/3", "2/3", 0.5], ["N", "2i", "2/3", "1/3", 0.2549]], "relaxed_in": "r²SCAN", "starting_structure": "a calculated one from the Open Quantum Materials Database"}, "values": {"is_altermagnet": false, "largest_spin_moment_within_a_sphere_μB": 1.07, "best_other_order_less_best_altermagnet_meV_per_magnetic_atom": -24}, "ground_state": {"method": "r²SCAN", "program": "dft", "energy_above_hull_meV_per_atom": 141, "magnetic_order": "antiferromagnetic"}, "notes_on_the_results": {"notes": ["It isn't an altermagnet, since a translation takes one spin's atoms to the other's, which makes the two spins' bands the same at every k-point. Of the orders that were searched, the best altermagnet lies 24 meV per V higher. That compares the best order of each sort on the structure and k-points of the search's rougher runs, and so leaves out what each gains by relaxing."]}}